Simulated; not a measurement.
{"formula": "Bi(HSeO3)(SeO3)", "space_group": "Cmc2_1", "property": "surface energy and band edges", "of": {"face": "(1 0 0)", "termination": "2 O, with BiHSe2O2 at 1.31 Å beneath it as cut"}, "method": {"name": "r²SCAN+rVV10 on a slab, with HSE06 for the band edges that are marked so", "program": "dft", "known_error": "In our tests on ten faces, ionisation energies were on average 0.4 eV off in HSE06 and 0.8 in r²SCAN, and up to 1.1 and 1.7 too low (MgO), and seven faces' affinities 0.3 and 0.4 eV off on average, and up to 0.9 and 1.2; the surface energy is untested."}, "notes": ["The band edges are the crystal's own, and leave out the face's states in the gap.", "Layers, chains or molecules can stay where the learned potential left them, with forces under the limit, so the outer atoms' moves are unsure.", "The cut breaks 6.9 Bi–O (2.31 to 2.38 Å) bonds per nm², for the two new faces together.", "The slab is bare and stoichiometric. A learned potential (PET-OMat) chose its cut and starting positions, from which r²SCAN+rVV10 relaxed it, with its middle held. A reconstruction may have been missed.", "The remaining notes are on the crystal's structure and ground state.", "Without spin–orbit coupling, a wide gap in r²SCAN+rVV10 of an oxide of Bi is typically within about 10% of the measured edge of absorption.", "With spin–orbit coupling a gap in r²SCAN+rVV10 is usually too narrow, so it needn't be nearer the real one than the gap without."], "caution": "Some of these results are doubtful; see the notes after them.", "structure": {"cell": {"a": 5.704, "b": 6.706, "c": 17.17}, "sites": [["Bi", "4a", 0, -0.0634, 0], ["H", "4a", 0, 0.2844, 0.2859], ["Se", "4a", 0, 0.3576, 0.1072], ["Se", "4a", 0, 0.5528, 0.3684], ["O", "4a", 0, 0.2602, 0.0119], ["O", "4a", 0, 0.4268, 0.2756], ["O", "8b", 0.2289, 0.4317, 0.4084], ["O", "8b", 0.2296, 0.4848, 0.5952]], "relaxed_in": "r²SCAN+rVV10", "starting_structure": "a calculated one from the Materials Cloud three-dimensional crystals database, as copied in the data set Massive Atomic Diversity", "slab": {"atoms": 120, "thickness_A": 17.1, "surface_cell": {"a": 6.71, "b": 17.17, "gamma": 90.0}}}, "values": {"surface_energy_J_per_m2": 0.3, "ionisation_energy_eV": 6.3, "electron_affinity_eV": 2.21, "ionisation_energy_hse06_eV": 6.89, "electron_affinity_hse06_eV": 1.81, "gap_at_face_eV": 3.84, "empty_surface_states_below_conduction_bottom_eV": 0.25, "tensile_surface_stress_averaged_over_directions_N_per_m": 0.3, "outer_atoms_move_out_from_slab_middle_A": {"O": {"least": -1.2, "greatest": -0.83}}}, "ground_state": {"method": "r²SCAN+rVV10", "program": "dft", "energy_above_hull_meV_per_atom": 49, "magnetic_order": "none"}, "notes_on_the_results": {"notes": ["Relaxing moves O atoms by up to 1.8 Å, so the values are of a face that has rearranged, and may no longer end as it was cut.", "The values leave out spin–orbit coupling, which takes the crystal's gap from 4.09 to 3.59 eV, and can move both band edges.", "The remaining notes are on the crystal's structure and ground state.", "The crystal's relaxation moved far from the starting structure.", "Another structure of this formula, in space group Cc, lies 22 meV per atom below the crystal."]}, "run_times": {"this_property": ["The learned potential PET-OMat, first guess at the structure, which DFT may not use (20 atoms): 14 s on 4 vCPUs (AMD EPYC).", "The learned potential PET-OMat, screening and relaxations of candidate slabs, 3 runs (at most 128 atoms): from 2.2 min to 11 min (both of those: 1 face) on 16 vCPUs, summing to 23 min.", "r²SCAN+rVV10 single point, 7 runs (cell with vacuum): from 16 s (80 atoms, 3 k-points) to 2.3 min (120 atoms, 8 k-points) on 16 vCPUs (Intel Xeon), summing to 6.2 min.", "r²SCAN+rVV10 single point, 3 runs (20 atoms): from 23 s (50 k-points) to 33 s (64 k-points) on 4 vCPUs (Intel Xeon), summing to 83 s.", "r²SCAN+rVV10 relaxation in a fixed cell, 4 runs (3 k-points, cell with vacuum): from 93 s (80 atoms, 14 steps) to 4.8 min (120 atoms, 10 steps) on 16 vCPUs (Intel Xeon), summing to 11 min.", "r²SCAN+rVV10 single point with band energies, 2 runs (120 atoms, cell with vacuum): 4.5 min (8 k-points, bands at 18 k-points) and 4.5 min (6 k-points, bands at 14 k-points) on 16 vCPUs (Intel Xeon).", "r²SCAN+rVV10 single point with band energies (20 atoms, 30 k-points, bands at 1 k-point): 18 s on 4 vCPUs (Intel Xeon).", "HSE06 single point with band energies (20 atoms, 30 k-points, bands at 1 k-point): 25 s on 16 vCPUs (AMD EPYC).", "HSE06 single point, 2 runs (80 atoms, cell with vacuum): 95 s (2 k-points) and 3.5 min (3 k-points) on 16 vCPUs (Intel Xeon).", "Together these used 15 vCPU-hours.", "These runs were for 3 cuts of its faces together."]}}